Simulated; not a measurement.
{"formula": "PbBiS2Br", "space_group": "P2_1/m", "property": "spin–orbit splittings at the band edges", "method": {"name": "r²SCAN with spin–orbit coupling", "program": "dft", "known_error": "In our tests on 11 semiconductors with no atom heavier than tellurium, r²SCAN's split-off energies were typically 5% under the measured ones (in Carrier and Wei, arXiv:cond-mat/0403409), while its gaps are usually too narrow, and its spin splittings have had only one test against measurement (Sakano et al., arXiv:1205.3005)."}, "notes": ["The bands, and so the gap, were made self-consistent with spin–orbit coupling, with no atom moved.", "The crystal has an inversion, which with time reversal keeps every level twofold, so no band's spins are split.", "Coordinates of k are in the reciprocal axes of the conventional cell.", "The remaining notes are on the crystal's structure and ground state.", "Without spin–orbit coupling, the gap in r²SCAN+rVV10 of a compound of Pb, Bi or Po can be far wider than the real one, as it is in PbTe and Bi₂Te₃.", "With spin–orbit coupling a gap in r²SCAN+rVV10 is usually too narrow, so it needn't be nearer the real one than the gap without."], "structure": {"cell": {"a": 6.856, "b": 5.34, "c": 8.608, "beta": 107.45}, "sites": [["Pb", "2e", 0.2114, 0.25, 0.4373], ["Bi", "2e", 0.1913, 0.25, 0.9213], ["S", "2e", 0.9359, 0.25, 0.092], ["S", "2e", 0.9346, 0.25, 0.6357], ["Br", "2e", 0.5545, 0.25, 0.2682]], "relaxed_in": "r²SCAN+rVV10", "starting_structure": "a calculated one from the Alexandria database"}, "values": {"r²SCAN_gap_without_the_coupling_eV": 1.47, "r²SCAN_gap_with_the_coupling_eV": 1.27, "valence_top_at": "zone-boundary point k = (0, 0, 0.5)", "conduction_bottom_at": "zone-boundary point k = (0.5, 0, 0)", "valence_spin_splitting_meV": 0, "valence_spin_splitting_coefficient_α_eV_Å": 0, "conduction_spin_splitting_meV": 0, "conduction_spin_splitting_coefficient_α_eV_Å": 0}, "ground_state": {"method": "r²SCAN+rVV10", "program": "dft", "energy_above_hull_meV_per_atom": 75, "magnetic_order": "none"}, "notes_on_the_results": {"notes": ["Without the coupling, neither edge is a threefold level that lies clear of the other bands, so no split-off energy is given."]}, "run_times": {"this_property": ["r²SCAN single point, 2 runs (10 atoms): 4 s (36 k-points) and 11 s (120 k-points) on 4 vCPUs (AMD EPYC).", "r²SCAN single point with band energies (10 atoms, 36 k-points, bands at 77 k-points): 4 s on 16 vCPUs (AMD EPYC).", "r²SCAN single point with band energies, 2 runs (10 atoms, 36 k-points): 9 s (bands at 19 k-points) and 13 s (bands at 37 k-points) on 4 vCPUs (AMD EPYC).", "r²SCAN+SOC single point with band energies (10 atoms, 36 k-points, with a search for the band edges over many further k-points): 6 s on 16 vCPUs (AMD EPYC).", "Together these used 5.1 vCPU-minutes."]}}